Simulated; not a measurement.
{"series": "on bare Ru(0001): HfL₄ dissociates at its bond to L", "what_changes": "the ligand L", "about": "These values are gathered from the members' own records, and the series may have further members that aren't given here. A pair of members is compared in the methods that have both. The methods disagree on it if two put it in opposite orders, each by more than any stated margin, and it's otherwise too close to tell if one is within that margin. Signs are counted likewise. A percentage is null where the mean size is within the margin. Agreement between methods doesn't show that they're right.", "quantities": [{"quantity": "the barrier from the lowest earlier minimum on the surface to the saddle, in eV", "methods_and_checks": ["Plane-wave PAW DFT on slabs in the DFT code, with no zero-point terms. A learned potential proposed the structures, r²SCAN+rVV10 converged them, and any other method is a single point on those. This sort of step missed our check against measurements. Against 10 barriers from the gas to the dissociation of H₂, CH₄ and NH₃ on elemental metals, derived from experiments, r²SCAN+rVV10 was off by 0.34 eV on average (55% of their mean size), and too low in 9. Of 24 differences over 0.3 eV between those cases, r²SCAN+rVV10 had the right sign in 24, and was off by 0.26 eV (35%) on average. Most of the references are for a rigid face, where ours relaxes. That of H₂ on Ru is on the way in from the gas, where ours is a later saddle. No precursor was checked. RPBE has no dispersion term, so can put a state that dispersion binds, as it does a large adsorbed molecule, far too high. The methods' agreement is therefore also counted without it."], "members": [{"member": "Cl", "r²SCAN+rVV10": 0.05, "rev-vdW-DF2": 0.04, "RPBE": 0.11}, {"member": "NMe₂", "note": "Its own record lists a doubt.", "r²SCAN+rVV10": 0.69, "rev-vdW-DF2": 0.64, "RPBE": 0.64}], "agreement": {"margin": 0.03, "all methods but RPBE": {"on_each_member's_sign": {"agree": 2, "disagree": 0}, "on_each_pair's_order": {"agree": 1, "disagree": 0}}, "all methods": {"on_each_member's_sign": {"agree": 2, "disagree": 0}, "on_each_pair's_order": {"agree": 1, "disagree": 0}}, "rev-vdW-DF2 against r²SCAN+rVV10": {"on_each_member's_sign": {"agree": 2, "disagree": 0}, "on_each_pair's_order": {"agree": 1, "disagree": 0}, "mean_difference": -0.03, "mean_absolute_difference_as_percent_of_the_mean_size": 8.1, "mean_absolute_difference_in_changes_between_members_as_percent_of_their_mean_size": 6.2}, "RPBE against r²SCAN+rVV10": {"on_each_member's_sign": {"agree": 2, "disagree": 0}, "on_each_pair's_order": {"agree": 1, "disagree": 0}, "mean_difference": 0.005, "mean_absolute_difference_as_percent_of_the_mean_size": 14.9, "mean_absolute_difference_in_changes_between_members_as_percent_of_their_mean_size": 17.2}}}, {"quantity": "the largest rise on the whole way from the reactants to the products, any desorption included, in eV", "methods_and_checks": ["Plane-wave PAW DFT on slabs in the DFT code, with no zero-point terms. A learned potential proposed the structures, r²SCAN+rVV10 converged them, and any other method is a single point on those. This sort of step missed our check against measurements. Against 10 barriers from the gas to the dissociation of H₂, CH₄ and NH₃ on elemental metals, derived from experiments, r²SCAN+rVV10 was off by 0.34 eV on average (55% of their mean size), and too low in 9. Of 24 differences over 0.3 eV between those cases, r²SCAN+rVV10 had the right sign in 24, and was off by 0.26 eV (35%) on average. Most of the references are for a rigid face, where ours relaxes. That of H₂ on Ru is on the way in from the gas, where ours is a later saddle. No precursor was checked. RPBE has no dispersion term, so can put a state that dispersion binds, as it does a large adsorbed molecule, far too high. The methods' agreement is therefore also counted without it."], "members": [{"member": "Cl", "r²SCAN+rVV10": 0.05, "rev-vdW-DF2": 0.04, "RPBE": 0.11}, {"member": "NMe₂", "note": "Its own record lists a doubt.", "r²SCAN+rVV10": 0.69, "rev-vdW-DF2": 0.64, "RPBE": 1.0}], "agreement": {"margin": 0.03, "all methods but RPBE": {"on_each_member's_sign": {"agree": 2, "disagree": 0}, "on_each_pair's_order": {"agree": 1, "disagree": 0}}, "all methods": {"on_each_member's_sign": {"agree": 2, "disagree": 0}, "on_each_pair's_order": {"agree": 1, "disagree": 0}}, "rev-vdW-DF2 against r²SCAN+rVV10": {"on_each_member's_sign": {"agree": 2, "disagree": 0}, "on_each_pair's_order": {"agree": 1, "disagree": 0}, "mean_difference": -0.03, "mean_absolute_difference_as_percent_of_the_mean_size": 8.1, "mean_absolute_difference_in_changes_between_members_as_percent_of_their_mean_size": 6.2}, "RPBE against r²SCAN+rVV10": {"on_each_member's_sign": {"agree": 2, "disagree": 0}, "on_each_pair's_order": {"agree": 1, "disagree": 0}, "mean_difference": 0.185, "mean_absolute_difference_as_percent_of_the_mean_size": 50.0, "mean_absolute_difference_in_changes_between_members_as_percent_of_their_mean_size": 39.1}}}, {"quantity": "the saddle's energy from the gas, in eV", "methods_and_checks": ["Plane-wave PAW DFT on slabs in the DFT code, with no zero-point terms. A learned potential proposed the structures, r²SCAN+rVV10 converged them, and any other method is a single point on those. This sort of step missed our check against measurements. Against 10 barriers from the gas to the dissociation of H₂, CH₄ and NH₃ on elemental metals, derived from experiments, r²SCAN+rVV10 was off by 0.34 eV on average (55% of their mean size), and too low in 9. Of 24 differences over 0.3 eV between those cases, r²SCAN+rVV10 had the right sign in 24, and was off by 0.26 eV (35%) on average. Most of the references are for a rigid face, where ours relaxes. That of H₂ on Ru is on the way in from the gas, where ours is a later saddle. No precursor was checked. RPBE has no dispersion term, so can put a state that dispersion binds, as it does a large adsorbed molecule, far too high. The methods' agreement is therefore also counted without it."], "members": [{"member": "Cl", "r²SCAN+rVV10": -2.87, "rev-vdW-DF2": -2.36, "RPBE": -0.49}, {"member": "NMe₂", "note": "Its own record lists a doubt.", "r²SCAN+rVV10": -3.31, "rev-vdW-DF2": -2.59, "RPBE": 1.0}], "agreement": {"margin": 0.03, "all methods but RPBE": {"on_each_member's_sign": {"agree": 2, "disagree": 0}, "on_each_pair's_order": {"agree": 1, "disagree": 0}}, "all methods": {"on_each_member's_sign": {"agree": 1, "disagree": 1}, "on_each_pair's_order": {"agree": 0, "disagree": 1}}, "rev-vdW-DF2 against r²SCAN+rVV10": {"on_each_member's_sign": {"agree": 2, "disagree": 0}, "on_each_pair's_order": {"agree": 1, "disagree": 0}, "mean_difference": 0.615, "mean_absolute_difference_as_percent_of_the_mean_size": 19.9, "mean_absolute_difference_in_changes_between_members_as_percent_of_their_mean_size": 47.7}, "RPBE against r²SCAN+rVV10": {"on_each_member's_sign": {"agree": 1, "disagree": 1}, "on_each_pair's_order": {"agree": 0, "disagree": 1}, "mean_difference": 3.35, "mean_absolute_difference_as_percent_of_the_mean_size": 108.3, "mean_absolute_difference_in_changes_between_members_as_percent_of_their_mean_size": 438.6}}}, {"quantity": "the adsorption energy, in eV", "methods_and_checks": ["Plane-wave PAW DFT on slabs in the DFT code, with no zero-point terms. A learned potential proposed the structures, r²SCAN+rVV10 converged them, and any other method is a single point on those. This sort of step missed our check against measurements. Against 10 barriers from the gas to the dissociation of H₂, CH₄ and NH₃ on elemental metals, derived from experiments, r²SCAN+rVV10 was off by 0.34 eV on average (55% of their mean size), and too low in 9. Of 24 differences over 0.3 eV between those cases, r²SCAN+rVV10 had the right sign in 24, and was off by 0.26 eV (35%) on average. Most of the references are for a rigid face, where ours relaxes. That of H₂ on Ru is on the way in from the gas, where ours is a later saddle. No precursor was checked. RPBE has no dispersion term, so can put a state that dispersion binds, as it does a large adsorbed molecule, far too high. The methods' agreement is therefore also counted without it."], "members": [{"member": "Cl", "r²SCAN+rVV10": -2.91, "rev-vdW-DF2": -2.4, "RPBE": -0.6}, {"member": "NMe₂", "note": "Its own record lists a doubt.", "r²SCAN+rVV10": -4.0, "rev-vdW-DF2": -3.24, "RPBE": 0.36}], "agreement": {"margin": 0.03, "all methods but RPBE": {"on_each_member's_sign": {"agree": 2, "disagree": 0}, "on_each_pair's_order": {"agree": 1, "disagree": 0}}, "all methods": {"on_each_member's_sign": {"agree": 1, "disagree": 1}, "on_each_pair's_order": {"agree": 0, "disagree": 1}}, "rev-vdW-DF2 against r²SCAN+rVV10": {"on_each_member's_sign": {"agree": 2, "disagree": 0}, "on_each_pair's_order": {"agree": 1, "disagree": 0}, "mean_difference": 0.635, "mean_absolute_difference_as_percent_of_the_mean_size": 18.4, "mean_absolute_difference_in_changes_between_members_as_percent_of_their_mean_size": 22.9}, "RPBE against r²SCAN+rVV10": {"on_each_member's_sign": {"agree": 1, "disagree": 1}, "on_each_pair's_order": {"agree": 0, "disagree": 1}, "mean_difference": 3.33, "mean_absolute_difference_as_percent_of_the_mean_size": 96.5, "mean_absolute_difference_in_changes_between_members_as_percent_of_their_mean_size": 188.1}}}, {"quantity": "the reaction energy, in eV", "methods_and_checks": ["Plane-wave PAW DFT on slabs in the DFT code, with no zero-point terms. A learned potential proposed the structures, r²SCAN+rVV10 converged them, and any other method is a single point on those. This sort of step missed our check against measurements. Against 10 barriers from the gas to the dissociation of H₂, CH₄ and NH₃ on elemental metals, derived from experiments, r²SCAN+rVV10 was off by 0.34 eV on average (55% of their mean size), and too low in 9. Of 24 differences over 0.3 eV between those cases, r²SCAN+rVV10 had the right sign in 24, and was off by 0.26 eV (35%) on average. Most of the references are for a rigid face, where ours relaxes. That of H₂ on Ru is on the way in from the gas, where ours is a later saddle. No precursor was checked. RPBE has no dispersion term, so can put a state that dispersion binds, as it does a large adsorbed molecule, far too high. The methods' agreement is therefore also counted without it."], "members": [{"member": "Cl", "r²SCAN+rVV10": -2.97, "rev-vdW-DF2": -2.47, "RPBE": -0.67}, {"member": "NMe₂", "note": "Its own record lists a doubt.", "r²SCAN+rVV10": -4.07, "rev-vdW-DF2": -3.35, "RPBE": 0.27}], "agreement": {"margin": 0.03, "all methods but RPBE": {"on_each_member's_sign": {"agree": 2, "disagree": 0}, "on_each_pair's_order": {"agree": 1, "disagree": 0}}, "all methods": {"on_each_member's_sign": {"agree": 1, "disagree": 1}, "on_each_pair's_order": {"agree": 0, "disagree": 1}}, "rev-vdW-DF2 against r²SCAN+rVV10": {"on_each_member's_sign": {"agree": 2, "disagree": 0}, "on_each_pair's_order": {"agree": 1, "disagree": 0}, "mean_difference": 0.61, "mean_absolute_difference_as_percent_of_the_mean_size": 17.3, "mean_absolute_difference_in_changes_between_members_as_percent_of_their_mean_size": 20.0}, "RPBE against r²SCAN+rVV10": {"on_each_member's_sign": {"agree": 1, "disagree": 1}, "on_each_pair's_order": {"agree": 0, "disagree": 1}, "mean_difference": 3.32, "mean_absolute_difference_as_percent_of_the_mean_size": 94.3, "mean_absolute_difference_in_changes_between_members_as_percent_of_their_mean_size": 185.5}}}]}